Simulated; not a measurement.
{"formula": "NH4TiOF3", "space_group": "Pma2", "property": "electric field gradients and quadrupole couplings", "method": {"name": "r²SCAN+rVV10", "program": "dft", "known_error": "In our tests on 74 crystals, 83 quadrupole couplings of various elements lay typically 10% from the measured ones, and within 25% four times in five, though small ones can be far off."}, "notes": ["The gradients are for atoms at rest. Vzz is the tensor's principal value of largest size. A coupling is the size of eQVzz/h, for the isotope's tabulated quadrupole moment Q (Stone, IAEA, INDC(NDS)-0833, 2021). A site's number counts its element's sites in the structure's order.", "Our tests had no ²H, and no ¹⁴N in a molecule. Where water or a CH₃, NH₃ or NH₄ group turns, a measured coupling is an average, and can be far smaller.", "The remaining notes are on the crystal's structure and ground state.", "In a wide-gap oxide of Ti, V, Nb, Ta, Mo or W, the gap in r²SCAN+rVV10 is typically 0 to 15% below the measured edge of absorption, by our tests."], "caution": "Some of these results are doubtful; see the notes after them.", "structure": {"cell": {"a": 7.245, "b": 6.237, "c": 3.904}, "sites": [["N", "2c", 0.25, 0.4238, 0], ["H", "2c", 0.25, 0.291, 0.1622], ["H", "2c", 0.25, 0.5604, 0.1455], ["H", "4d", 0.1369, 0.4195, 0.8425], ["Ti", "2a", 0, 0, 0.4992], ["O", "2c", 0.25, 0.07, 0.4602], ["F", "2a", 0, 0, 0.9923], ["F", "4d", 0.0534, 0.705, 0.52]], "relaxed_in": "r²SCAN+rVV10", "starting_structure": "a calculated one from the Open Quantum Materials Database"}, "values": {"sites": {"N": {"Vzz_1e21_V_per_m2": -0.86, "asymmetry": 0.32, "Vzz_axis": "towards a neighbouring H", "isotope": "14N", "quadrupole_coupling_size_MHz": 0.425, "highest_NQR_line_MHz": 0.353}, "H1": {"Vzz_1e21_V_per_m2": 2.43, "asymmetry": 0.01, "isotope": "2H", "quadrupole_coupling_size_MHz": 0.168, "highest_NQR_line_MHz": 0.126}, "H2": {"Vzz_1e21_V_per_m2": 3.14, "asymmetry": 0.01, "isotope": "2H", "quadrupole_coupling_size_MHz": 0.217, "highest_NQR_line_MHz": 0.163}, "H3": {"Vzz_1e21_V_per_m2": 3.07, "asymmetry": 0.04, "isotope": "2H", "quadrupole_coupling_size_MHz": 0.212, "highest_NQR_line_MHz": 0.161}, "Ti": {"Vzz_1e21_V_per_m2": -9.07, "asymmetry": 0.94, "isotope": "49Ti", "quadrupole_coupling_size_MHz": 54.1, "highest_NQR_line_MHz": 10.5}, "O": {"Vzz_1e21_V_per_m2": -1.17, "asymmetry": 0.03, "isotope": "17O", "quadrupole_coupling_size_MHz": 0.727, "highest_NQR_line_MHz": 0.218}, "F1": {"Vzz_1e21_V_per_m2": 9.72, "asymmetry": 0.29}, "F2": {"Vzz_1e21_V_per_m2": -4.26, "asymmetry": 0.8}}}, "ground_state": {"method": "r²SCAN+rVV10", "program": "dft", "energy_above_hull_meV_per_atom": 44, "magnetic_order": "none"}, "notes_on_the_results": {"notes": ["By Löwdin's projections, N's p orbital along the axis of Vzz holds 1.42 electrons, and the two across it 1.40 each on average. These counts move charge from anions to cations, so they compare only between sites with like neighbours, and to about 0.03 electron. In our tests an imbalance of under 0.2 electron followed the gradient poorly.", "Where the asymmetry is near 1, Vzz's sign and axis say little."]}, "run_times": {"this_property": ["r²SCAN+rVV10 single point with electric field gradients (20 atoms, 224 k-points): 9 s on 16 vCPUs (AMD EPYC).", "r²SCAN+rVV10 single point (20 atoms, 224 k-points): 10 s on 16 vCPUs (AMD EPYC).", "Together these used 5.1 vCPU-minutes."]}}